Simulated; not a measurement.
{"formula": "Li4WO5", "space_group": "P-1", "property": "point defect", "of": {"defect": "interstitial O"}, "method": {"name": "HSE06 supercell at one k-point, with the atoms held where r²SCAN left them after a search in PBEsol, and corrected for its size", "program": "VASP 6.6.1, with our DFT code for the band gap and the permittivities, and pydefect 0.10.1 for the correction"}, "notes": ["Charges from +4 to −2 were calculated, in a supercell of 100 atoms whose images lie 10.1 Å apart. There, at one mean-value k-point, away from Γ, VASP relaxed 25 defect structures with PBEsol, and then, with r²SCAN, the best at each charge that the defect held. A relaxation stops, often at its first step in the second functional, once it is predicted to gain under 4 meV more in the first or 8 meV in the second, and that gain is counted. One that runs out of steps may have up to 50 meV left. The size correction (after Kumagai and Oba) uses a static permittivity of 15 to 23 by axis.", "Each charge's spin was chosen at a k-point that splits degenerate levels, and in PBEsol unless another came close there, so a higher one may be the true one. Only its likeliest places were calculated, so a lower one may have been missed. Only the nearest neighbours are listed, so longer bonds may be left out.", "The remaining notes are on the crystal's structure and ground state.", "In a wide-gap oxide of Ti, V, Nb, Ta, Mo or W, the gap in r²SCAN is typically 0 to 15% below the measured edge of absorption, by our tests."], "caution": "Some of these results are doubtful; see the notes after them.", "values": {"host_band_gap_eV": 5.06, "stable_charges": [3, 2, 1, 0, -2], "transition_levels": [{"charges": "+3/+2", "above_valence_band_eV": 0.17, "below_conduction_band_eV": 4.89}, {"charges": "+2/+1", "above_valence_band_eV": 0.69, "below_conduction_band_eV": 4.37}, {"charges": "+1/0", "above_valence_band_eV": 1.74, "below_conduction_band_eV": 3.32}, {"charges": "0/-2", "above_valence_band_eV": 3.87, "below_conduction_band_eV": 1.19}]}, "structure": {"cell": {"a": 5.059, "b": 5.094, "c": 7.703, "alpha": 108.5, "beta": 101.8, "gamma": 101.29}, "sites": [["Li", "1a", 0, 0, 0], ["Li", "1f", 0.5, 0, 0.5], ["Li", "2i", 0.0703, 0.1929, 0.6977], ["Li", "2i", 0.1945, 0.3846, 0.3893], ["Li", "2i", 0.2788, 0.5965, 0.0982], ["W", "2i", 0.3917, 0.7795, 0.7821], ["O", "2i", 0.0737, 0.6094, 0.8451], ["O", "2i", 0.1663, 0.8118, 0.5722], ["O", "2i", 0.2779, 0.0107, 0.249], ["O", "2i", 0.3684, 0.1752, 0.9583], ["O", "2i", 0.4494, 0.4313, 0.664]], "relaxed_in": "r²SCAN", "starting_structure": "a calculated one from the Open Quantum Materials Database"}, "ground_state": {"method": "r²SCAN", "program": "our DFT code", "energy_above_hull_meV_per_atom": 0, "magnetic_order": "none"}, "notes_on_the_results": {"notes": ["VASP then ran HSE06 on eight of the defect's structures and on the perfect cell, with the atoms held. Those are the states that were stable in r²SCAN or might become so, and the hybrid hasn't tested any other charge. The valence-band top is the perfect cell's highest level, moved by r²SCAN's step from its k-point to the true top, and the gap of 5.1 eV is HSE06's by our DFT code. These values leave out spin–orbit coupling, which narrows the ground state's gap by 0.07 eV.", "As the Fermi level rises through the gap, the defect's charge goes from +3 to +2, then +1, then 0, then −2. (+3/+2) lies 0.17 eV above the valence-band top and 4.89 eV below the conduction-band bottom. (+2/+1) lies 0.69 eV above the valence-band top and 4.37 eV below the conduction-band bottom. (+1/0) lies 1.74 eV above the valence-band top and 3.32 eV below the conduction-band bottom. (0/−2) lies 3.87 eV above the valence-band top and 1.19 eV below the conduction-band bottom. It takes more than one electron at once (negative U), and there the charge −1 lies 0.19 eV higher.", "Counting from the valence-band top, the study from r²SCAN's energies, in the same gap, has (+4/+3) at 0.18 eV; (+3/+2) at 0.45 eV; (+2/+1) at 0.63 eV; (+1/0) at 1.78 eV; (0/−2) at 3.86 eV. Not all of that study's levels are settled.", "At a charge of −2, it has 2 Li at 1.83 to 1.87 Å, 2 W at 1.98 Å and 2 O at 2.21 Å, and 2 O atoms have moved 0.7 Å away from it. At a charge of 0, it has 1 O at 1.45 Å, and one O atom has moved 0.8 Å away from it. At a charge of +1, with one unpaired electron and 85% of the atoms' spin on two O, it has 1 O at 1.33 Å. At a charge of +2, it has 2 O at 1.44 to 1.52 Å. At a charge of +3, with one unpaired electron and 67% of the atoms' spin on three O, it has 2 O at 1.38 to 1.44 Å.", "At a charge of +3, HSE06 leaves a force of 1.8 eV/Å, net of any in the perfect cell, on an atom, so that state might gain up to some tenths of an eV by relaxing.", "That near the valence-band top, and at so high a charge, (+3/+2) may not lie in the gap at all, given the error of the correction for the cell's size. Not every starting structure settled in the search for a distortion that traps a hole at a charge of −2, so a lower state at a charge of −1 may have been missed.", "In r²SCAN another spin lay about as low at a charge of +2. The hybrid wasn't run with that spin, so such a charge may be more stable than it seems here.", "In the study in r²SCAN, the last hole at a charge of +3 and +2 is bound hardly more deeply, if at all, than one that traps itself in the perfect crystal, which gains 0.96 eV with its self-interaction avoided. So it may belong or pass to the host, and those charges may not be stable. In such a compound of W, HSE06's gap may be too wide as well as too narrow, and the levels' depths err with it.", "The remaining notes are on the crystal's structure and ground state.", "Learned potentials relaxed some other structures of this formula and put them higher, and DFT didn't calculate them, so one may still be lower."], "on_the_method": {"known_error": "This sort of defect wasn't checked systematically, but donors' levels deeper than 0.1 eV were 0.3 eV from measured ones on average, and anion vacancies' 0.5 eV."}}, "run_times": {"this_property": ["Our DFT code, r²SCAN single point (20 atoms, 72 k-points): 14 s on 4 vCPUs (AMD EPYC).", "Our DFT code, HSE06 single point with band energies (20 atoms, 40 k-points, bands at 7 k-points): 95 s on 16 vCPUs (AMD EPYC).", "Our DFT code, r²SCAN single point with band energies (20 atoms, 120 k-points, bands at 4 k-points): 5 s on 16 vCPUs (AMD EPYC).", "Our DFT code, r²SCAN DFPT Γ-point phonons, permittivity and Born charges with their ground state (20 atoms, 72 k-points, further k-points of its own for the field's response): 46 s on 16 vCPUs (AMD EPYC).", "pydefect, finite-size charge corrections, 48 runs: 2 to 6 s each on 4 vCPUs, summing to 2.1 min.", "Its runs, timed or not, include those on the perfect crystal, and the semilocal search for the defect's structures."]}}